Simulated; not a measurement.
{"formula": "CdGeAs2", "space_group": "I-42d", "property": "sound speeds, the Debye temperature, and rough estimates of the thermal conductivity", "method": {"name": "Christoffel's equation for sound, starting from the crystal as relaxed in vdW-DF-cx", "program": "VASP 6.6.1", "run_in": "vdW-DF-cx", "by_quantity": ["Debye temperature, longitudinal speed of sound, transverse speed of sound: vdW-DF-cx, from the elastic constants"], "in_general": "The elastic constants, from strained cells in the ground state's own method, give the speeds and the Debye temperature. Cahill's model gives the conductivity of a glass, and Slack's formula a rough one for the crystal, with no scattering calculated and the anharmonicity guessed from Poisson's ratio. In our test on 51 measured crystals, with r²SCAN's elastic constants, Slack's was typically off by a factor of 2.6, either way. The ground state's own program gives the stresses. Our own scripts fit the elastic constants to them, and apply the published formulas."}, "structure": {"cell": {"a": 5.969, "c": 11.285}, "sites": [["Cd", "4a", 0, 0, 0], ["Ge", "4b", 0, 0, 0.5], ["As", "8d", 0.2758, 0.25, 0.125]], "relaxed_in": "vdW-DF-cx", "starting_structure": "a calculated one from the Materials Project"}, "values": {"longitudinal_sound_speed_of_a_polycrystal_in_km/s": 4.16, "shear_sound_speed_of_a_polycrystal_in_km/s": 2.23, "Debye_mean_of_the_sound_speeds_in_km/s": 2.47, "highest_sound_speed_in_any_direction_in_km/s": 4.43, "lowest_sound_speed_in_any_direction_in_km/s": 1.73, "acoustic_impedance_of_a_polycrystal_in_MRayl": 23.0, "Debye_temperature_from_the_elastic_constants_in_K": 251, "least_lattice_thermal_conductivity_at_300_K_by_Cahill's_model_in_W/(m_K)": 0.53, "lattice_thermal_conductivity_at_300_K_by_Slack's_formula_in_W/(m_K)": 3.2}, "notes_on_the_results": {"notes": ["Sound, from the elastic constants by VASP's vdW-DF-cx: in a polycrystal 4.16 km/s lengthwise and 2.23 in shear, from a bulk modulus of 58.9 GPa, a shear modulus of 27.5 GPa and a density of 5.53 g/cm³. Its acoustic impedance is 23.0 MRayl.", "The three waves' speeds in km/s are 3.95, 2.61 and 2.55 along a; 3.70, 2.61 and 2.61 along c. Over all directions they range from 1.73 to 4.43.", "Debye temperature: 251 K, from a mean speed of 2.47 km/s, which is over the single crystal's directions and weights the slowest waves most.", "Cahill's model gives 0.53 W/(m K) at 300 K for the conductivity that its lattice would have as a glass, which is roughly the least that it could have.", "Slack's formula gives 3.2 W/(m K) at 300 K, for 8 atoms in the primitive cell and a Grüneisen parameter of 1.76, which is only guessed from Poisson's ratio, 0.30. No scattering of phonons was calculated."]}, "run_times": {"this_calculation": ["The learned potential PET-OMat, finite-difference Hessian to precondition DFT's relaxation, 4 runs (8 atoms): 12 s each on 4 vCPUs (AMD EPYC), summing to 48 s.", "VASP, vdW-DF-cx relaxation in a fixed cell for the elastic constants, 4 runs (8 atoms, 12×12×12 k-mesh, 3 steps): 14 to 70 min each on 16 vCPUs, summing to 2.5 h.", "Together these used 40 vCPU-hours."]}}